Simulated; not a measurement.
{"formula": "Ca2Au3Ga2", "space_group": "Cmcm", "property": "relaxed structure and formation energy", "method": {"name": "r²SCAN", "program": "our DFT code", "known_error": "On alloys and other crystals with few anions or none in our tests, it missed measured formation enthalpies by 0.05 eV per atom and volumes by 1.5% on average. Its competing phases and elements may have used any of our builds. Put on one zero, their energies agreed within 0.13 meV per atom in nine of ten, but about one magnetic run in fifty ended in another state."}, "notes": ["A learned potential took the relaxation's first steps, and DFT finished it. No distortion of lower symmetry was looked for, except any that an order of spins or orbitals brings, so the crystal may be unstable against one.", "The values with spin–orbit coupling rest on a further run, with no atom moved. All the others leave it out. In our tests on six compounds, our DFT code and VASP differed by 0.01 eV per atom on average in the coupling's effect on the formation energy.", "The hull is built from a list of measured and predicted phases of these elements, in the same method. Most of those were relaxed by a learned potential and then loosely by DFT, which in a few left the potential's cell as it was.", "In our tests the cohesive energies of 22 transition metals missed by 0.4 eV per atom on average, and a compound carries its elements' errors in proportion.", "The states at the Fermi level are averaged over about 0.1 eV.", "A label such as Ca1 counts that element's sites, in the structure's order.", "The formation energy is relative to fcc Ca, fcc Au and α-Ga.", "Our list of phases has no other structure of this formula, so none was compared."], "structure": {"cell": {"a": 4.235, "b": 19.255, "c": 7.352}, "sites": [["Ca", "4c", 0, 0.0539, 0.25], ["Ca", "4c", 0, 0.8457, 0.25], ["Au", "4c", 0, 0.2222, 0.25], ["Au", "8f", 0, 0.4337, 0.0555], ["Ga", "8f", 0, 0.3064, 0.5548]], "relaxed_in": "r²SCAN", "before_relaxation": {"source": "a calculated one from the Alexandria database", "space_group": "Cmcm", "cell": {"a": 4.26, "b": 19.526, "c": 7.452}, "sites": [["Ca", "4c", 0, 0.0517, 0.25], ["Ca", "4c", 0, 0.8457, 0.25], ["Au", "4c", 0, 0.2218, 0.25], ["Au", "8f", 0, 0.4337, 0.0558], ["Ga", "8f", 0, 0.3063, 0.5518]]}}, "values": {"formation_energy_eV_per_atom": -0.706, "energy_above_hull_meV_per_atom": 17, "cohesive_energy_eV_per_atom": 3.58, "band_gap_eV": 0.0, "states_at_fermi_level_per_eV_per_atom": 0.35, "unenhanced_sommerfeld_coefficient_mJ_per_K2_per_mol_of_atoms": 0.82, "density_g_per_cm3": 8.98, "volume_Å3_per_atom": 21.41, "magnetic_order": "none", "formation_energy_with_spin_orbit_eV_per_atom": -0.723, "band_gap_with_spin_orbit_eV": 0.0, "states_at_fermi_level_with_spin_orbit_per_eV_per_atom": 0.37, "dimensions_of_bonding": 3, "is_polar": false, "nearest_neighbours_Å": {"Au–Ga": 2.58, "Ca–Au": 3.07}, "neighbours": {"Ca1": "9 Au (4 at 3.10, 1 at 3.24 and 4 at 3.45 Å)", "Ca2": "6 Au (4 at 3.07 and 2 at 3.18 Å) and 6 Ga (4 at 3.17 and 2 at 3.26 Å)", "Au1": "6 Ga (4 at 2.62 and 2 at 2.77 Å) and 3 Ca (2 at 3.18 and 1 at 3.24 Å)", "Au2": "1 Ga at 2.58 Å, 2 Au at 2.68 and 2.86 Å and 6 Ca (2 at 3.07, 2 at 3.10 and 2 at 3.45 Å)", "Ga": "4 Au (1 at 2.58, 2 at 2.62 and 1 at 2.77 Å), 3 Ga (1 at 2.87 and 2 at 3.14 Å) and 3 Ca (2 at 3.17 and 1 at 3.26 Å)"}, "lowest_mixture_of_other_formulas": [{"formula": "CaAu2Ga", "space_group": "Pnma", "share_of_atoms": 0.571, "formation_energy_eV_per_atom": -0.683, "structure_is_from": "OQMD"}, {"formula": "CaAuGa", "space_group": "Imm2", "share_of_atoms": 0.429, "formation_energy_eV_per_atom": -0.776, "structure_is_by_analogy": true}], "energy_above_that_mixture_meV_per_atom": 17}, "notes_on_the_results": {"notes": ["The CaAuGa in the mixture lies 7 meV per atom below a measured form, which is in space group Pnma (COD 1510615).", "The relaxed crystal is itself among the listed phases, one from Alexandria.", "No lower state came from starting with parallel spins."]}, "run_times": {"relaxation_and_ground_state": ["The learned potential PET-MAD, first guess at the structure, which DFT may not use (14 atoms): 15 s on 4 vCPUs (AMD EPYC).", "Our DFT code, r²SCAN single point, 2 runs (14 atoms): 13 s (36 k-points, spin-polarised) and 14 s (135 k-points, light settings) on 4 vCPUs (AMD EPYC).", "Our DFT code, r²SCAN single point, 3 runs (14 atoms): from 11 s (135 k-points, spin-polarised, light settings) to 14 s (320 k-points) on 16 vCPUs (AMD EPYC), summing to 36 s.", "Our DFT code, r²SCAN relaxation, 2 runs (14 atoms, 4 steps): 11 s (120 k-points) and 20 s (320 k-points) on 16 vCPUs (AMD EPYC).", "Our DFT code, r²SCAN single point with band energies (14 atoms, 162 k-points, bands at 152 k-points): 22 s on 16 vCPUs (AMD EPYC).", "Our DFT code, r²SCAN single point with density of states (14 atoms, 80 k-points, 640-point k-mesh for the density of states): 17 s on 16 vCPUs (AMD EPYC).", "Our DFT code, r²SCAN+SOC single point with density of states (14 atoms, 80 k-points, 640-point k-mesh for the density of states): 56 s on 16 vCPUs (AMD EPYC).", "Together these used 46 vCPU-minutes."]}}